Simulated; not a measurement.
{"material": "amorphous Ge₉Te₆₃Se₂₈", "family": "selector and phase-change alloys", "design": {"base": "Te", "second": "Ge", "second_percent": 9, "third": "Se", "third_percent": 28, "fourth": null, "fourth_percent": 0}, "nominal_atomic_percent": {"Ge": 9.0, "Se": 28.0, "Te": 63.0}, "method": "One cell of this glass, which learned potentials quenched from the melt and DFT then relaxed. One cell's values scatter about the glass's. The melts were cooled under a load, which was chosen to bring six trial glasses near their measured densities. So fast a quench leaves more disorder than a real glass has, and the composition may really crystallise or unmix. VASP then calculated the cells in r²SCAN+rVV10 at one k-point, without spin. A cell counts as relaxed if no force is over 0.15 eV/Å. A learned potential proposes how the ions follow a strain or a field, and directions in which it slides are pinned. That can leave one cell's modulus a fifth too high. The moduli are Voigt's averages, an upper bound. Neighbours are counted within 0.4 Å of the sum of their covalent radii but not across four-membered rings, and their means are over the atoms. The mean bond length averages each kind of bond's median. The formation energy is from the elements' crystals and molecules, whose runs had their own cutoff and k-meshes, with no correction. The electrons' responses are plain r²SCAN's. The spectrum is of independent electrons on a finer mesh, with the empty bands raised by HSE06's shift. Tauc's line is fitted where α is 100,000 to 400,000 per cm. The index is at 1550 nm, from that spectrum alone. The index leaves out the defects' absorption, below the Tauc gap or under 0.25 eV in r²SCAN. A nearly gapless cell's index can be a fifth from the others'.", "check_against_measurements": {"summary": "Against measurements on chalcogenide films and glasses, this method's mean error, and its root-mean-square error in a change, were: density 3% low and 4% (32 cases, and 1 with no value); Young's modulus 14% low and 20% (32 cases); index 7% high and 11% (18 cases); dielectric constant κ 4% high and 24% (8 cases, and 2 with no value); Tauc gap 22% low and 29% (27 cases). Over amorphous materials of all sorts, they were 1% high and 2% for 50 bond lengths, and 1% high and 13% for 53 coordination numbers. Between like materials the Tauc gap did no better than predicting no change. There were too few cases to judge dielectric constant κ. No formation energy or thermal conductivity was compared.", "properties": {"density": {"bar": "met", "least_change_taken_as_resolved": "10%"}, "Young's modulus": {"bar": "missed, with an error in a change of 20%, against a bar of 13% and 44% for predicting no change", "least_change_taken_as_resolved": "22%"}, "refractive index": {"bar": "missed, with an error in a change of 11%, against a bar of 3.5% and 22% for predicting no change", "least_change_taken_as_resolved": "13%"}, "mean bond length": {"bar": "missed, with an error in a change of 2.7% among films, against a bar of 2% and 22% for predicting no change", "least_change_taken_as_resolved": "4%"}, "mean coordination number": {"bar": "missed, with an error in a change of 13% (15% among films), against a bar of 10% and 69% for predicting no change", "least_change_taken_as_resolved": "17%"}}, "failed": {"Tauc gap, between like materials": "an error in a change of 29%, against a bar of 9% and 24% for predicting no change"}}, "atoms_in_the_cell": {"Ge": 9, "Se": 28, "Te": 63}, "density_g_per_cm3": 5.283, "youngs_modulus_gpa": 16.501, "mean_coordination": 2.34, "mean_bond_length_angstrom": 2.656, "formation_energy_ev_per_atom": 0.035, "refractive_index": 4.013, "tauc_gap_ev": 0.726, "bulk_modulus_gpa": 14.433, "shear_modulus_gpa": 6.301, "hse06_gap_between_levels_at_gamma_ev": 0.477, "failures": ["It gave no response to a field. Its gap in r²SCAN is under 0.25 eV, which is too narrow for a finite field."], "structure_from_the_learned_potential": {"cubic_cell_side_angstrom": 14.986, "positions_angstrom": {"Ge": [[6.988, 4.778, 2.532], [8.36, 10.158, 0.29], [5.262, 3.881, 8.378], [9.388, 6.907, 1.45], [5.584, 10.525, 1.51], [0.576, 6.301, 8.251], [12.939, 4.887, 9.071], [3.748, 5.802, 6.254], [12.081, 9.832, 5.546]], "Se": [[8.764, 14.645, 10.702], [11.438, 3.329, 8.16], [7.894, 2.988, 3.835], [10.048, 4.743, 0.788], [4.894, 7.654, 5.157], [6.35, 11.024, 14.251], [7.728, 10.457, 2.567], [6.476, 12.213, 9.652], [4.481, 8.398, 1.354], [4.104, 12.084, 2.385], [1.653, 7.697, 9.878], [14.403, 9.259, 5.233], [13.876, 6.987, 12.169], [4.621, 4.599, 2.611], [4.616, 5.874, 11.835], [13.284, 6.962, 7.979], [7.831, 6.868, 3.256], [8.162, 7.869, 14.619], [10.947, 7.759, 5.441], [11.142, 8.439, 1.848], [1.171, 3.089, 14.527], [3.696, 9.792, 11.852], [1.432, 6.416, 6.039], [0.196, 4.067, 9.007], [10.406, 11.137, 14.717], [8.238, 5.328, 6.955], [4.542, 6.163, 8.454], [4.222, 2.684, 10.172]], "Te": [[11.237, 11.522, 3.729], [7.167, 8.325, 9.57], [13.971, 12.099, 0.416], [8.552, 14.521, 4.884], [13.513, 4.145, 4.972], [3.14, 8.591, 3.488], [12.527, 7.605, 14.464], [12.364, 6.585, 3.509], [11.809, 0.922, 14.624], [1.098, 6.696, 1.732], [11.731, 10.841, 7.955], [5.971, 0.05, 3.927], [4.218, 9.666, 7.428], [0.514, 11.511, 5.608], [7.811, 3.709, 8.881], [13.197, 14.677, 6.564], [12.197, 1.67, 10.126], [6.088, 0.568, 7.251], [9.5, 12.936, 12.802], [2.419, 1.183, 9.195], [2.948, 1.216, 2.278], [4.539, 3.269, 5.983], [4.043, 11.483, 9.758], [11.908, 1.974, 3.797], [13.717, 0.305, 12.711], [3.821, 14.142, 7.726], [13.749, 1.733, 1.63], [7.499, 4.587, 14.954], [6.679, 1.904, 13.181], [6.251, 14.093, 1.304], [14.98, 2.783, 12.327], [9.692, 6.785, 10.462], [8.262, 0.888, 0.585], [8.116, 8.627, 6.94], [0.91, 11.482, 8.37], [12.077, 5.279, 11.541], [2.589, 14.84, 4.71], [4.406, 4.969, 0.028], [9.792, 1.792, 11.584], [9.673, 4.13, 5.188], [5.848, 14.577, 11.844], [1.245, 9.101, 13.94], [0.182, 9.505, 1.533], [3.708, 2.394, 13.966], [10.826, 13.327, 7.354], [13.589, 12.781, 3.126], [13.704, 5.499, 0.809], [3.116, 12.844, 14.706], [11.81, 12.667, 11.201], [3.063, 14.593, 12.416], [0.803, 1.716, 5.848], [5.242, 11.537, 5.7], [12.995, 10.233, 11.725], [8.242, 10.611, 10.918], [1.086, 14.235, 1.009], [8.019, 11.29, 6.387], [10.375, 8.861, 12.156], [14.579, 13.983, 8.862], [0.898, 3.266, 3.497], [5.445, 8.204, 12.775], [0.601, 11.456, 12.662], [10.074, 14.59, 2.553], [2.059, 6.11, 11.834]]}}, "structure_relaxed_by_dft": {"cubic_cell_side_angstrom": 15.077, "positions_angstrom": {"Ge": [[6.977, 4.822, 2.312], [8.506, 10.333, 0.251], [5.306, 3.922, 8.424], [9.443, 6.94, 1.244], [5.655, 10.581, 1.516], [0.695, 6.45, 8.297], [13.131, 5.051, 9.18], [3.791, 5.855, 6.306], [12.122, 9.724, 5.554]], "Se": [[8.803, 14.843, 10.783], [11.554, 3.556, 8.214], [7.846, 3.063, 3.685], [9.959, 4.782, 0.45], [5.064, 7.565, 5.161], [6.467, 11.207, 14.38], [7.847, 10.435, 2.525], [6.712, 12.272, 9.569], [4.5, 8.486, 1.332], [4.233, 12.149, 2.426], [1.773, 7.908, 9.893], [14.461, 9.329, 5.145], [14.099, 7.047, 12.292], [4.588, 4.682, 2.506], [4.75, 6.121, 11.821], [13.484, 7.134, 8.1], [7.835, 6.927, 2.994], [8.386, 8.078, 14.438], [11.018, 7.621, 5.457], [11.227, 8.375, 1.775], [1.094, 2.84, 14.948], [3.707, 9.967, 11.967], [1.49, 6.53, 6.047], [0.31, 4.226, 9.116], [10.56, 11.315, 14.804], [8.192, 5.447, 6.901], [4.509, 6.178, 8.535], [4.45, 2.619, 10.244]], "Te": [[11.099, 11.347, 3.771], [7.408, 8.397, 9.629], [13.911, 12.136, 0.513], [8.314, 14.823, 5.019], [13.363, 4.132, 5.076], [3.32, 8.636, 3.575], [12.657, 7.459, 14.621], [12.396, 6.461, 3.476], [11.811, 1.116, 14.646], [1.145, 6.754, 1.973], [11.884, 10.931, 7.895], [5.758, 0.254, 3.752], [4.353, 9.795, 7.588], [0.097, 11.761, 5.415], [7.872, 3.885, 8.893], [13.415, 14.849, 6.74], [12.106, 1.819, 10.084], [6.389, 0.579, 7.526], [9.651, 13.17, 12.761], [2.631, 1.085, 9.351], [2.929, 1.127, 2.558], [4.55, 3.327, 6.031], [4.148, 11.665, 9.816], [11.718, 1.729, 3.827], [13.788, 0.458, 12.849], [4.118, 14.212, 7.756], [13.625, 1.526, 1.763], [7.411, 4.703, 14.802], [6.598, 1.827, 13.365], [6.264, 14.047, 1.368], [0.05, 2.879, 12.648], [9.979, 6.969, 10.66], [8.288, 0.751, 0.444], [8.335, 8.766, 6.979], [1.301, 11.762, 8.088], [12.317, 5.32, 11.681], [2.148, 14.789, 4.784], [4.243, 4.889, 15.057], [9.832, 1.937, 11.667], [9.565, 4.197, 5.124], [5.885, 14.566, 11.995], [1.161, 8.902, 14.289], [0.117, 9.387, 1.776], [3.648, 2.268, 14.337], [11.006, 13.408, 7.207], [13.29, 12.893, 3.223], [13.925, 5.406, 0.883], [2.76, 12.459, 14.502], [12.022, 12.845, 11.209], [3.093, 14.327, 12.364], [0.992, 1.825, 6.183], [5.35, 11.531, 5.724], [13.002, 10.222, 11.399], [8.305, 10.775, 10.925], [0.953, 13.964, 1.023], [8.136, 11.403, 6.368], [10.588, 9.017, 12.489], [14.812, 13.959, 8.982], [0.649, 3.28, 3.84], [5.483, 8.435, 12.87], [0.44, 11.253, 12.975], [9.95, 14.665, 2.732], [2.198, 6.328, 11.846]]}}, "run_times": ["melt and quench on a learned NEP in LAMMPS, and an anneal on PET-MAD-S 1.6, 6 runs (100 atoms): 930 to 1,749 s each on 4 vCPUs (AMD EPYC).", "r²SCAN+rVV10 relaxation in VASP, 6 runs (100 atoms): 880 to 2,850 s each on 16 vCPUs (AMD EPYC, Intel Xeon).", "a step, with no result, 3 runs: 69 to 236 s each on 16 vCPUs (AMD EPYC, Intel Xeon).", "r²SCAN+rVV10 elastic constants in VASP, 5 runs (100 atoms): 1,141 to 2,037 s each on 16 vCPUs (AMD EPYC, Intel Xeon).", "HSE06 levels in VASP, 3 runs (100 atoms): 210 to 324 s each on 16 vCPUs (AMD EPYC, Intel Xeon).", "r²SCAN optical spectrum in VASP, 3 runs (100 atoms): 576 to 1,051 s each on 16 vCPUs (AMD EPYC, Intel Xeon)."]}